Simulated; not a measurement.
{"formula": "Cu6TaNbS8", "space_group": "P-4m2", "property": "surface energy and band edges", "of": {"face": "(1 0 0)", "terminations": ["half a plane of Cu2S2, with CuTaS2 at 1.91 Å, Cu2S2 at 3.86 Å and CuNbS2 at 5.79 Å beneath it as cut", "half a plane of Cu2S2, with CuNbS2 at 1.91 Å, Cu2S2 at 3.85 Å and CuTaS2 at 5.79 Å beneath it as cut"]}, "method": {"name": "r²SCAN on a slab, with HSE06 for the band edges that are marked so", "program": "dft", "known_error": "In our tests on ten faces, ionisation energies were on average 0.4 eV off in HSE06 and 0.8 in r²SCAN, and up to 1.1 and 1.7 too low (MgO), and seven faces' affinities 0.3 and 0.4 eV off on average, and up to 0.9 and 1.2; the surface energy is untested."}, "notes": ["The band edges are the crystal's own, and leave out the face's states in the gap, which either side may hold.", "The cut leaves half of one plane on each side, and a face that ends in a whole plane can have very different values.", "The cut breaks 9.4 Cu–S (2.35 to 2.36 Å) bonds per nm², besides 2.3 Cu–Nb (2.74 Å) and 2.3 Cu–Ta (2.75 Å) contacts, for the two new faces together.", "The slab's two sides differ, so its energy and stress are their means, and any pair of numbers is in the order of the terminations.", "The slab is bare and stoichiometric. A learned potential (PET-OMat) chose its cut and starting positions, from which r²SCAN relaxed it, with its middle held. A reconstruction may have been missed.", "The values leave out spin–orbit coupling.", "The remaining notes are on the crystal's structure and ground state.", "r²SCAN puts Cu's and Ag's filled d levels too high, so such a compound's gap is typically 0.6 to 1.1 eV too narrow, and can close."], "structure": {"cell": {"a": 7.763, "c": 5.489}, "sites": [["Cu", "1a", 0, 0, 0], ["Cu", "1b", 0.5, 0.5, 0], ["Cu", "4i", 0.2495, 0.2495, 0.5], ["Ta", "1c", 0.5, 0.5, 0.5], ["Nb", "1d", 0, 0, 0.5], ["S", "4j", 0.243, 0, 0.2569], ["S", "4k", 0.2574, 0.5, 0.2575]], "relaxed_in": "r²SCAN", "starting_structure": "a calculated one from the Materials Project", "slab": {"atoms": 48, "thickness_A": 23.3, "surface_cell": {"a": 5.49, "b": 7.76, "gamma": 90.0}}}, "values": {"mean_surface_energy_J_per_m2": 0.65, "ionisation_energy_eV": [4.96, 5.02], "electron_affinity_eV": [3.09, 3.14], "ionisation_energy_hse06_eV": [5.5, 5.55], "electron_affinity_hse06_eV": [2.82, 2.87], "empty_surface_states_below_conduction_bottom_eV": 0.23, "mean_tensile_surface_stress_averaged_over_directions_N_per_m": 0.1, "outer_atoms_move_out_from_slab_middle_A": [{"Cu": -0.39, "S": 0.01}, {"S": 0.0, "Cu": -0.39}]}, "ground_state": {"method": "r²SCAN", "program": "dft", "energy_above_hull_meV_per_atom": 0, "magnetic_order": "none"}, "run_times": {"this_property": ["The learned potential PET-OMat, first guess at the structure, which DFT may not use (16 atoms): 12 s on 4 vCPUs (AMD EPYC).", "The learned potential PET-OMat, screening and relaxations of candidate slabs, 3 runs (at most 128 atoms): from 65 s (1 face) to 7.0 min (12 faces) on 16 vCPUs (AMD EPYC), summing to 9.7 min.", "r²SCAN relaxation in a fixed cell, 6 runs (cell with vacuum): from 24 s (32 atoms, 9 k-points, 4 steps) to 74 s (96 atoms, 4 k-points, 5 steps) on 16 vCPUs (AMD EPYC), summing to 4.1 min.", "r²SCAN single point, 8 runs (cell with vacuum): from 18 s (48 atoms, 9 k-points) to 42 s (96 atoms, 4 k-points) on 16 vCPUs (AMD EPYC), summing to 3.6 min.", "r²SCAN single point, 6 runs: from 14 s (16 atoms, 45 k-points) to 38 s (32 atoms, 6 k-points, cell with vacuum) on 4 vCPUs (AMD EPYC), summing to 3.0 min.", "r²SCAN single point with band energies, 3 runs (cell with vacuum): from 50 s (48 atoms, 9 k-points, bands at 16 k-points) to 2.9 min (96 atoms, 4 k-points, bands at 12 k-points) on 16 vCPUs (AMD EPYC), summing to 5.1 min.", "r²SCAN single point with band energies, 2 runs (16 atoms, bands at 1 k-point): 14 s (36 k-points) and 15 s (45 k-points) on 4 vCPUs (AMD EPYC).", "HSE06 single point with band energies (16 atoms, 45 k-points, bands at 4 k-points): 34 s on 16 vCPUs (AMD EPYC).", "HSE06 single point, 3 runs (cell with vacuum): from 45 s (32 atoms, 4 k-points) to 3.6 min (64 atoms, 4 k-points) on 16 vCPUs (AMD EPYC), summing to 5.5 min.", "Together these used 7.9 vCPU-hours.", "These runs were for 3 cuts of its faces together."]}}